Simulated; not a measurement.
{"subject": "Diffusion of one W adatom on Si(111), with one F on each top Si atom", "series": ["Adatoms on Si(111), with one F on each top Si atom, in which the adatom changes"], "substrate": "The cell has F₉H₉Si₅₄ and one adatom, in 11.53 × 11.53 Å at 120°, and is 25.6 Å high. The slab was cut from the bulk crystal, with 3 bilayers and an H-capped back. The lowest bilayer and its H are held. Its lattice constants are r²SCAN+rVV10's. The full, ordered layer is an idealised ending. The clean slab was relaxed in each semilocal method, also from one random shake, which found nothing lower by over 0.02 eV.", "method": {"r²SCAN+rVV10": "Plane-wave PAW in the DFT code, with a cutoff of 570 eV (the middle of a smooth one), 2 × 2 k-points centred on Γ, Gaussian smearing of 0.01 eV extrapolated to zero, and a dipole correction. Spin is collinear, with a free moment. Each site and saddle is converged to 0.03 eV/Å on DFT's own forces, and each saddle's DFT curvature along its path is negative or nearly zero, unless a doubt says otherwise. Forces had an SCF tolerance of 1e-6 eV an atom, which is looser than the default. Each energy had the default, and the program's search for lower electronic states.", "rev-vdW-DF2": "Converged in the same way in the same cell, with a cutoff of 510 eV. Its points began at r²SCAN+rVV10's, and it had no search of its own for other sites or paths.", "PBEsol": "Converged in the same way in the same cell, with a cutoff of 510 eV. r²SCAN+rVV10's points didn't give its barriers, so it had a search of its own, from those paths.", "HSE06+D3(BJ)": "Single points on r²SCAN+rVV10's structures, at 510 eV, with the search for lower electronic states. D3 has its published weights, under which its coefficients can jump along a path, so the barriers are HSE06's without it. Only each route's highest saddle was repeated.", "search": "The learned potential PET-MAD-S v1.6.0, corrected to this case's 218 r²SCAN+rVV10 points, proposed the structures. From 8 unlike places it found 6 sites and traced 45 paths between sites. Exchange with the surface's atoms isn't covered. Every energy here is DFT's, but which sites a saddle joins, and the stability of each point in other directions, rest on that corrected potential. Two uncorrected potentials also relaxed starts on and between the surface's caps. DFT tried 3 proposals of theirs, which gave no site under the lowest until then. One more round let routes stop at minima beneath the surface that lie above the lowest site, and gave no clearly lower route on the corrected potential.", "left_out": "The energies have no zero-point or thermal part, and no spin–orbit coupling. The cell is neutral, and the surface has no defects but those named."}, "known_errors": ["Against 87 measured barriers on flat faces, mostly of metals, r²SCAN+rVV10's median error is 26% (0.08 eV), more often too high than too low, which misses our mark of 20%. Between cases that share an adatom or a substrate and differ by over 0.1 eV, it has the right order in 169 of 186 pairs, with a mean error of 47% of the mean difference. The measurements have errors too, and those of different laboratories sometimes differ severalfold. Only 9 of them aren't on metals (Ge(001), Si(001), TiO2(110), graphene), and there the median error is 31% (0.09 eV), or 26% in PBEsol.", "Against 26 measured adsorption energies of metal atoms, nearly all on metals, r²SCAN+rVV10's median error is 26% (0.53 eV; always guessing the measured median gives 15%), and it binds too strongly in 21. That misses our mark of 10%.", "A harder search from other starts, begun on another potential, was made for 19 random cases of this sort (4 slower ones, on the less symmetric faces above all, had not ended, and may do worse). It changed 1 of 18 barriers by over 0.03 eV (+0.12 eV), and 3 more had a value in only one of the searches. Rearranged structures are only met by chance, and it met one over 0.1 eV below the usual search's lowest in 4 of those cases. In one its lowest site was 0.1 eV (3%) lower.", "Thicker or wider slabs of this sort weren't tried with an adatom."], "meanings": "An adsorption energy is from the clean slab and the free atom, and is negative where the atom binds. A barrier for hopping is the highest saddle on the lowest route that was found from the adatom's lowest site to a copy of it, less that site's energy. A structure counts as rearranged, and not as a site, if an atom of the slab has left its place, or if the adatom lies over 2 Å below where it would touch the slab from above (by covalent radii). The capping F isn't counted in that height, so a site may lie between the caps or under them. At a site no such F has come off the slab.", "doubts": ["Some of these results are doubtful; see the notes after them."], "energies_eV": {"barrier for hopping, in the easiest direction": {"r²SCAN+rVV10": 1.448, "rev-vdW-DF2": 1.935, "PBEsol": 1.577, "HSE06": 1.288}, "adsorption energy": {"r²SCAN+rVV10": -3.43, "rev-vdW-DF2": -4.118, "PBEsol": -4.679, "HSE06+D3(BJ)": -3.253}, "adsorption energy in the rearranged structure": {"r²SCAN+rVV10": -3.949}}, "agreement_between_methods": ["The barrier for hopping spans 0.647 eV among these 4 methods, or 41% of their mean size.", "The adsorption energy spans 1.426 eV among these 4 methods, or 37% of their mean size.", "They agree on the sign of each energy that more than one of them gives."], "routes_in_r²SCAN+rVV10": {"barrier for hopping, in the easiest direction": "Routes of this height span the whole plane. On the corrected potential one of them has 3 moves, of 0.2, 3.8 and 0.2 Å, and advances by (-1.9, 3.3) Å. A move of under 0.3 Å is the surface's own rearrangement, such as a dimer's flip."}, "sites_and_saddles_in_r²SCAN+rVV10": {"lowest site": {"nearest_neighbours_A": "1 Si at 2.36, 2 Si at 2.41, 1 Si at 2.47, 2 Si at 2.53", "height_over_the_clean_slab's_outermost_atom_A": -1.11, "most_displaced_atom_of_the_slab": "F, by 1.28 Å, with its neighbours 1 Si at 1.61 Å", "adatom's_Bader_charge_e": 0.16, "adatom's_Hirshfeld_moment_muB": 0.0, "highest_filled_and_lowest_empty_level_at_the_sampled_k_points_from_the_vacuum_eV": {"r²SCAN+rVV10": [-6.44, -5.79], "HSE06+D3(BJ)": [-6.77, -5.69]}, "atoms_around_the_adatom_A": "W 0.00 0.00 0.00; Si -1.66 -0.96 -1.38; Si 0.33 -2.39 0.16; Si -1.90 1.48 0.16; Si 2.13 1.23 -0.15; Si 1.97 -1.03 -1.20; Si 0.09 2.22 -1.20; F 2.65 1.53 1.34; F -2.23 2.34 1.47; F 0.91 -3.10 1.47; Si -3.58 -2.07 -0.54"}, "saddle of the hop": {"energy_over_the_lowest_site_eV": 1.448, "nearest_neighbours_A": "1 Si at 2.38, 1 Si at 2.40", "height_over_the_clean_slab's_outermost_atom_A": -0.09, "most_displaced_atom_of_the_slab": "F, by 1.74 Å, with its neighbours 1 Si at 1.64 Å", "adatom's_Hirshfeld_moment_muB": 3.2, "cell's_moment_muB": 4.0, "highest_filled_and_lowest_empty_level_at_the_sampled_k_points_from_the_vacuum_eV": {"r²SCAN+rVV10": [-5.52, -4.75], "HSE06+D3(BJ)": [-5.9, -4.62]}, "adatom's_rough_share_of_the_motion_along_the_path": 0.93, "atoms_around_the_adatom_A": "W 0.00 0.00 0.00; Si -1.88 -1.09 -0.96; Si 0.51 0.30 -2.33; F 2.45 -0.67 0.06; F 0.65 2.45 0.06; Si 0.54 2.52 -1.60; Si 2.45 -0.80 -1.60; F -2.97 -1.72 0.09; Si -3.36 0.25 -2.24; Si -1.46 -3.04 -2.24; F -3.36 2.48 0.11; F 0.47 -4.15 0.11"}, "other site 1": {"energy_over_the_lowest_site_eV": 0.332, "nearest_neighbours_A": "1 F at 2.28, 2 Si at 2.41, 1 Si at 2.54, 2 Si at 2.55, 1 Si at 2.60", "height_over_the_clean_slab's_outermost_atom_A": -0.99, "most_displaced_atom_of_the_slab": "F, by 1.38 Å, with its neighbours 1 Si at 1.62 Å", "adatom's_Hirshfeld_moment_muB": 1.41, "cell's_moment_muB": 2.0, "highest_filled_and_lowest_empty_level_at_the_sampled_k_points_from_the_vacuum_eV": {"r²SCAN+rVV10": [-5.84, -5.65]}, "atoms_around_the_adatom_A": "W 0.00 0.00 0.00; F 0.00 -2.12 0.85; Si 1.89 1.50 -0.06; Si -1.90 1.49 -0.06; Si 1.86 -1.04 -1.38; Si -1.87 -1.04 -1.38; Si 0.00 -2.40 -0.84; Si -0.01 2.21 -1.38; F 2.18 2.46 1.20; F -2.20 2.44 1.20"}, "other site 2": {"energy_over_the_lowest_site_eV": 1.022, "nearest_neighbours_A": "1 F at 2.21, 1 Si at 2.23, 2 Si at 2.44", "height_over_the_clean_slab's_outermost_atom_A": -0.47, "most_displaced_atom_of_the_slab": "F, by 1.16 Å, with its neighbours 1 Si at 1.63 Å", "adatom's_Hirshfeld_moment_muB": 1.38, "cell's_moment_muB": 2.0, "highest_filled_and_lowest_empty_level_at_the_sampled_k_points_from_the_vacuum_eV": {"r²SCAN+rVV10": [-5.76, -5.2]}, "atoms_around_the_adatom_A": "W 0.00 0.00 0.00; F 0.00 2.17 0.42; Si 0.00 0.21 -2.22; Si -1.98 -1.28 -0.63; Si 1.98 -1.28 -0.63; Si 0.00 2.36 -1.31; F -2.86 -1.80 0.64; F 2.86 -1.80 0.64; Si 3.74 -0.07 -1.80; Si -3.74 -0.07 -1.80"}, "rearranged structure": {"energy_over_the_lowest_site_eV": -0.52, "nearest_neighbours_A": "1 F at 1.84, 1 F at 1.86, 1 F at 2.46, 2 Si at 2.50", "height_over_the_clean_slab's_outermost_atom_A": 0.18, "most_displaced_atom_of_the_slab": "F, by 2.90 Å, with its neighbours 1 W at 1.84 Å", "adatom's_Hirshfeld_moment_muB": 1.43, "cell's_moment_muB": 2.0, "highest_filled_and_lowest_empty_level_at_the_sampled_k_points_from_the_vacuum_eV": {"r²SCAN+rVV10": [-6.25, -5.4]}, "atoms_around_the_adatom_A": "W 0.00 0.00 0.00; F -0.01 -0.86 1.63; F 0.00 1.69 0.77; F 0.01 -2.44 -0.34; Si -1.84 0.25 -1.68; Si 1.84 0.24 -1.68; Si 0.01 1.48 -2.52; Si 0.01 -2.91 -1.93; Si -1.94 -1.87 -2.67; Si 1.95 -1.87 -2.67; F 0.01 4.01 -0.23; Si 0.00 3.74 -1.81"}}, "in_the_other_searches": {"PBEsol": {"lowest site": {"nearest_neighbours_A": "3 Si at 2.42, 3 Si at 2.45", "size_of_the_adatom's_moment_muB": 0.0}, "saddle of the easiest hop": {"nearest_neighbours_A": "1 Si at 2.28, 1 Si at 2.36, 1 Si at 2.39, 1 Si at 2.71", "size_of_the_adatom's_moment_muB": 0.69}}}, "clean_surface": {"band_edges_on_a_Γ_centred_3x3_mesh_from_the_vacuum_eV": {"r²SCAN+rVV10": [-6.69, -5.53], "HSE06+D3(BJ)": [-7.07, -5.48]}, "the_same_at_the_k_points_of_the_adatom's_runs,_which_can_miss_the_edges": {"r²SCAN+rVV10": [-6.69, -5.53], "HSE06+D3(BJ)": [-7.07, -5.47]}}, "free_atom": {"moment_muB": {"r²SCAN+rVV10": 6.0, "rev-vdW-DF2": 6.0, "PBEsol": 6.0, "HSE06+D3(BJ)": 6.0}, "note": "Each is that method's lowest state, while the real atom has 4 unpaired electrons (by ASE's table)."}, "notes_on_the_results": {"doubts": ["The search in r²SCAN+rVV10 ended with a site or path that DFT hadn't converged and that might change a barrier.", "r²SCAN+rVV10 converged on a lower minimum than the one given, which the search's last paths don't include, so it may have missed a lower site.", "The search met a structure in which the atom has gone beneath the surface, or displaced or reacted with its atoms, and which is 0.52 eV lower in r²SCAN+rVV10 and 0.47 eV lower in PBEsol. So any barriers are those of a metastable adatom, and the barrier to that structure, which wasn't calculated, may be lower.", "In r²SCAN+rVV10 and PBEsol a path between sites that is lower than the hop leads down into a rearranged structure, on the corrected potential. It wasn't counted as a hop, so the atom may well sink or react before it hops, and no rates are given.", "In r²SCAN+rVV10, rev-vdW-DF2 and HSE06+D3(BJ) the spin differs between a site and its saddle. The barrier assumes that it changes freely, and a crossing of the two states elsewhere on the path could lie higher."]}, "run_times": ["r²SCAN+rVV10 relaxation of a clean slab (72 atoms): 74 s on 16 vCPUs (AMD EPYC).", "search for sites and paths on the learned potential PET-MAD-S v1.6.0 (73 atoms): 570 s on 8 vCPUs (AMD EPYC).", "r²SCAN+rVV10 single points that steer the search in the DFT code, 32 runs (73 atoms): 62 to 564 s each on 16 vCPUs (AMD EPYC, AMD EPYC 9755, Intel Xeon, Intel Xeon 6975P-C, Intel Xeon Platinum 8488C).", "search for sites and paths on the learned potential PET-MAD-S v1.6.0, corrected to the DFT points so far (73 atoms): 2,509 s on 8 vCPUs (AMD EPYC).", "search for sites and paths on the learned potential PET-MAD-S v1.6.0, corrected to the DFT points so far, 19 runs (73 atoms): 1,242 to 5,482 s each on 16 vCPUs (AMD EPYC, Intel Xeon).", "r²SCAN+rVV10 points that settle a minimum, and its search for lower states, in the DFT code, 10 runs (73 atoms): 328 to 2,021 s each on 16 vCPUs (AMD EPYC, Intel Xeon).", "r²SCAN+rVV10 points that settle a saddle, and its search for lower states, in the DFT code, 10 runs (73 atoms): 266 to 8,636 s each on 16 vCPUs (AMD EPYC, Intel Xeon).", "search for sites between the caps, on the learned potential PET-MAD-S v1.6.0 (73 atoms): 75 s on 16 vCPUs (AMD EPYC).", "search for sites between the caps, on the learned potential PET-OMat-S v1.0.0 (73 atoms): 61 s on 16 vCPUs (Intel Xeon).", "r²SCAN+rVV10 points that settle a saddle, and its search for lower states, in the DFT code, 4 runs (73 atoms): 64 to 175 s each on one H100.", "r²SCAN+rVV10 single points that steer the search in the DFT code (73 atoms): 12 s on one H100.", "r²SCAN+rVV10 single point of a clean slab, with the search for lower states, in the DFT code (72 atoms): 52 s on 16 vCPUs (AMD EPYC).", "r²SCAN+rVV10 states of a free atom in the DFT code (1 atoms): 43 s on 8 vCPUs (AMD EPYC).", "r²SCAN+rVV10 single point of a clean slab, for its band edges, in the DFT code (72 atoms): 9 s on one H200.", "r²SCAN+rVV10 single points for the adatom's vibrations in the DFT code, 2 runs (73 atoms): 16 to 26 s each on one H100.", "rev-vdW-DF2 relaxation of a clean slab, 2 runs (72 atoms): 16 to 64 s each on 16 vCPUs (AMD EPYC).", "rev-vdW-DF2 single point of a clean slab, with the search for lower states, in the DFT code (72 atoms): 41 s on 16 vCPUs (AMD EPYC).", "rev-vdW-DF2 states of a free atom in the DFT code (1 atoms): 27 s on 8 vCPUs (AMD EPYC).", "rev-vdW-DF2 points that settle a minimum, and its search for lower states, in the DFT code (73 atoms): 51 s on one H100.", "rev-vdW-DF2 points that settle a saddle, and its search for lower states, in the DFT code (73 atoms): 38 s on one H100.", "PBEsol relaxation of a clean slab, 2 runs (72 atoms): 12 to 57 s each on 16 vCPUs (AMD EPYC).", "PBEsol single point of a clean slab, with the search for lower states, in the DFT code (72 atoms): 44 s on 16 vCPUs (AMD EPYC).", "PBEsol states of a free atom in the DFT code (1 atoms): 14 s on 8 vCPUs (AMD EPYC).", "PBEsol points that settle a minimum, and its search for lower states, in the DFT code, 5 runs (73 atoms): 26 to 47 s each on one H100.", "PBEsol points that settle a saddle, and its search for lower states, in the DFT code, 4 runs (73 atoms): 30 to 79 s each on one H100.", "PBEsol single points that steer the search in the DFT code, 15 runs (73 atoms): 10 to 22 s each on one H100.", "HSE06+D3(BJ) single point of a clean slab, with the search for lower states, in the DFT code (72 atoms): 25 s on one H200.", "HSE06+D3(BJ) states of a free atom in the DFT code (1 atoms): 36 s on 8 vCPUs (AMD EPYC).", "HSE06+D3(BJ) single point of a clean slab, for its band edges, in the DFT code (72 atoms): 13 s on one H200.", "HSE06+D3(BJ) single points, with the search for lower states, in the DFT code (73 atoms): 48 s on one H100."]}